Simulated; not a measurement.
{"formula": "AlBS3", "space_group": "Cmc2_1", "property": "phonon spectrum", "method": {"name": "harmonic phonons by finite displacements in r²SCAN+rVV10", "program": "The DFT code for the forces and phonopy 4.13 for the interpolation, with our own scripts for the force constants and sums", "known_error": "In our tests of r²SCAN on insulators without moments, the highest optical frequency at Γ, without any longitudinal shift, was typically 1.3% from the measured one (91 crystals) and the entropy at 298 K 1.2% (62), with nine in ten within about 6 and 4%, but one soft polar mode was 30% too low."}, "notes": ["The force constants are from frozen waves at 6 distinct wavevectors, on a superlattice that is at least 6 Å across.", "The LO–TO splitting is from Born charges and ε∞ found by perturbation theory with r²SCAN.", "The optical frequencies at Γ are without the shift of the longitudinal modes.", "The sums over the modes are given whether or not the crystal survives to each temperature, and leave out anharmonicity and thermal expansion.", "An instability between the calculated wavevectors could be missed, as could a weak one to a uniform strain.", "The Debye temperature is that of a Debye spectrum with the same mean frequency, and can lie far from the usual one, which rests on the sound waves.", "The dispersion's lines are in the reciprocal axes of the conventional cell, and run from Γ up to the wave that doubles the primitive cell. A point with * is interpolated, which is least sure for the lowest branches, and can make a real mode imaginary. At ζ = 0 the longitudinal modes have their shift for that direction. On a superlattice under 10 Å across, a low mode with * can be off by half or more, as one was in our test of HfVGe.", "Wavevectors q are in the reciprocal axes of the conventional cell. After ≡ comes the shortest equivalent one.", "The remaining notes are on the crystal's structure and ground state.", "The gap in r²SCAN+rVV10 is typically 20 to 30% too narrow, by our tests."], "caution": "Some of these results are doubtful; see the notes after them.", "values": {"has_imaginary_modes": false, "highest_frequency_cm-1": 787, "optical_frequencies_at_gamma_cm-1": [88, 109, 165, 194, 198, 207, 233, 236, 236, 240, 262, 268, 346, 359, 376, 394, 398, 399, 409, 458, 459, 468, 472, 628, 641, 751, 775], "highest_longitudinal_frequency_at_gamma_cm-1": 787, "frequencies_at_zone_boundary_cm-1": {"q = (1, 0, 0) ≡ (0, 1, 0)": [21, 30, 50, 83, 105, 158, 199, 200, 207, 234, 234, 236, 237, 263, 270, 355, 360, 376, 396, 397, 404, 409, 457, 460, 473, 474, 641, 648, 754, 769], "q = (0, 0, 1/2)": [114, 114, 124, 124, 153, 153, 169, 169, 219, 219, 252, 252, 275, 275, 310, 310, 336, 336, 397, 397, 422, 422, 449, 449, 474, 474, 633, 633, 786, 786], "q = (1, 0, 1/2) ≡ (0, 1, 1/2)": [123, 123, 126, 126, 148, 148, 168, 168, 218, 218, 252, 252, 274, 274, 309, 309, 336, 336, 397, 397, 422, 422, 449, 449, 473, 473, 634, 634, 782, 782], "q = (1/2, 1/2, 0)": [153, 154, 174, 175, 223, 224, 254, 256, 265, 268, 274, 276, 292, 296, 332, 332, 372, 372, 387, 388, 420, 420, 457, 458, 530, 531, 547, 555, 713, 715], "q = (1/2, 1/2, 1/2)": [167, 167, 180, 180, 195, 195, 216, 216, 267, 267, 274, 274, 297, 297, 331, 331, 363, 363, 393, 393, 423, 423, 446, 446, 525, 525, 582, 582, 741, 741]}, "dispersion_cm-1": {"(ζ, 0, 0)": {"ζ = 0": [0, 0, 0, 88, 109, 165, 194, 198, 210, 233, 236, 240, 244, 262, 268, 346, 359, 376, 394, 399, 404, 409, 458, 468, 472, 550, 628, 641, 751, 775], "ζ = 1/2*": [152, 155, 173, 176, 224, 224, 255, 256, 265, 268, 274, 275, 293, 295, 332, 332, 372, 372, 387, 387, 420, 420, 457, 458, 530, 531, 547, 554, 713, 715], "ζ = 1": [21, 30, 50, 83, 105, 158, 199, 200, 207, 234, 234, 236, 237, 263, 270, 355, 360, 376, 396, 397, 404, 409, 457, 460, 473, 474, 641, 648, 754, 769]}, "(0, ζ, 0)": {"ζ = 0": [0, 0, 0, 88, 109, 165, 194, 198, 207, 233, 235, 236, 241, 265, 268, 355, 359, 376, 394, 398, 405, 409, 458, 459, 472, 476, 641, 648, 751, 775], "ζ = 1/2*": [14, 21, 34, 86, 107, 162, 196, 199, 207, 234, 235, 237, 238, 264, 269, 355, 359, 376, 395, 398, 404, 409, 458, 460, 472, 475, 641, 648, 752, 773], "ζ = 1": [21, 30, 50, 83, 105, 158, 199, 200, 207, 234, 234, 236, 237, 263, 270, 355, 360, 376, 396, 397, 404, 409, 457, 460, 473, 474, 641, 648, 754, 769]}, "(0, 0, ζ)": {"ζ = 0": [0, 0, 0, 88, 109, 165, 194, 198, 207, 234, 235, 236, 240, 262, 279, 346, 376, 380, 394, 398, 399, 418, 458, 459, 468, 501, 628, 642, 775, 787], "ζ = 1/4*": [48, 72, 111, 125, 146, 162, 174, 181, 192, 214, 245, 246, 253, 278, 289, 333, 358, 368, 394, 399, 404, 422, 454, 454, 472, 490, 629, 639, 780, 787], "ζ = 1/2": [114, 114, 124, 124, 153, 153, 169, 169, 219, 219, 252, 252, 275, 275, 310, 310, 336, 336, 397, 397, 422, 422, 449, 449, 474, 474, 633, 633, 786, 786]}}, "density_of_states": {"bin_width_cm-1": 40, "percent_of_modes": [0, 1, 3, 7, 10, 9, 12, 8, 9, 7, 8, 8, 2, 5, 3, 3, 0, 0, 4, 2]}, "mean_frequency_cm-1": 350, "mean_frequency_by_element_cm-1": {"Al": 312, "B": 556, "S": 294}, "debye_temperature_of_the_mean_frequency_K": 671, "widest_gap_cm-1": 64, "branch_groups": [{"branches": 22, "range_cm-1": [0, 432], "kinetic_energy_percent": {"S": 73, "Al": 22}}, {"branches": 6, "range_cm-1": [443, 649], "kinetic_energy_percent": {"B": 55, "S": 28, "Al": 18}}, {"branches": 2, "range_cm-1": [713, 787], "kinetic_energy_percent": {"B": 85, "S": 13}}], "zero_point_energy_meV_per_atom": 65.1, "vibrational_free_energy_meV_per_atom": {"50 K": 65, "100 K": 64, "200 K": 56, "298 K": 41, "600 K": -42, "1000 K": -208}, "vibrational_entropy_J_per_K_mol_atoms": {"50 K": 0.7, "100 K": 3.5, "200 K": 11.3, "298 K": 18.3, "600 K": 33.4, "1000 K": 45.6}, "isochoric_heat_capacity_J_per_K_mol_atoms": {"50 K": 1.8, "100 K": 7.1, "200 K": 15.4, "298 K": 19.4, "600 K": 23.3, "1000 K": 24.3}, "isochoric_specific_heat_at_298_K_J_per_g_K": 0.724, "mean_on_site_force_constant_N_per_m": {"Al": 180, "B": 216, "S": 193}, "rms_displacement_along_one_axis_at_298_K_Å": {"Al": 0.085, "B": 0.086, "S": 0.082}, "rms_displacement_along_one_axis_at_0_K_Å": {"Al": 0.05, "B": 0.059, "S": 0.048}, "rms_displacement_by_axis_at_298_K_Å": {"Al": {"a": 0.076, "b": 0.099, "c": 0.079}, "B": {"a": 0.082, "b": 0.097, "c": 0.078}, "S": {"a": 0.077, "b": 0.092, "c": 0.077}}}, "structure": {"cell": {"a": 3.3, "b": 18.433, "c": 5.489}, "sites": [["Al", "4a", 0, 0.1697, 0], ["B", "4a", 0, 0.3781, 0.0597], ["S", "4a", 0, 0.0739, 0.6961], ["S", "4a", 0, 0.2833, 0.2223], ["S", "4a", 0, 0.388, 0.7194]], "relaxed_in": "r²SCAN+rVV10", "starting_structure": "a calculated one from the Alexandria database"}, "ground_state": {"method": "r²SCAN+rVV10", "program": "dft", "energy_above_hull_meV_per_atom": 38, "magnetic_order": "none"}, "notes_on_the_results": {"notes": ["The zone's boundary is listed only where a wave doubles the cell. The softest mode there has 71% of its kinetic energy on S and 20% on Al, and moves the atoms mostly along c.", "The displacements are rough, since they rest on long waves that slide layers, chains or molecules past one another."]}, "run_times": {"this_property": ["r²SCAN+rVV10 single point (10 atoms, 160 k-points): 15 s on 4 vCPUs (AMD EPYC).", "r²SCAN+rVV10 single point, 80 runs: from 4 s (10 atoms, 160 k-points) to 16 s (20 atoms, 80 k-points) on 16 vCPUs, summing to 12 min.", "r²SCAN DFPT permittivity and Born charges with their ground state (10 atoms, 135 k-points, further k-points of its own for the field's response): 14 s on 16 vCPUs (AMD EPYC).", "phonopy, phonon spectrum and thermal properties from given force constants (10 atoms): 2 s on 4 vCPUs (Intel Xeon).", "phonopy, phonon density of states from given force constants (10 atoms): 2 s on 4 vCPUs (Intel Xeon).", "phonopy, phonon dispersion from given force constants (10 atoms): 1 s on 4 vCPUs (Intel Xeon).", "Together these used 3.2 vCPU-hours."]}}